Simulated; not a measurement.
{"formula": "YAgPo2", "space_group": "P-42_1m", "property": "electric field gradients and quadrupole couplings", "method": {"name": "r²SCAN+rVV10", "program": "dft", "known_error": "In our tests on 74 crystals, 83 quadrupole couplings of various elements lay typically 10% from the measured ones, and within 25% four times in five, though small ones can be far off."}, "notes": ["The gradients are for atoms at rest. Vzz is the tensor's principal value of largest size.", "Spin–orbit coupling is left out, which can move the gradients at and beside Po. In our tests it moved some heavy elements' by next to nothing, and Bi's in Bi₂Se₃ by over half.", "We haven't compared a gradient at Po with measurement, so the known error doesn't cover it.", "The remaining notes are on the crystal's structure and ground state.", "Nearly all the compounds of Po from which the hull is built are copies of like elements' compounds, so a missing competing phase is likelier than usual.", "The ground state's two gaps alone don't show whether spin–orbit coupling has inverted the bands.", "Without spin–orbit coupling, the gap in r²SCAN+rVV10 of a compound of Pb, Bi or Po can be far wider than the real one, as it is in PbTe and Bi₂Te₃.", "With spin–orbit coupling a gap in r²SCAN+rVV10 is usually too narrow, unless the bands are inverted, so it needn't be nearer the real one than the gap without."], "caution": "Some of these results are doubtful; see the notes after them.", "structure": {"cell": {"a": 7.23, "c": 4.783}, "sites": [["Y", "2c", 0, 0.5, 0.181], ["Ag", "2a", 0, 0, 0], ["Po", "4e", 0.2038, 0.7038, 0.6999]], "relaxed_in": "r²SCAN+rVV10", "starting_structure": "a guess, made by putting other elements into another crystal's structure, with its cell estimated from like compounds, by learned potentials and a fit to DFT's volumes"}, "values": {"sites": {"Y": {"Vzz_1e21_V_per_m2": -1.6, "asymmetry": 0.49}, "Ag": {"Vzz_1e21_V_per_m2": 3.69, "asymmetry": 0.0, "Vzz_axis": "along c"}, "Po": {"Vzz_1e21_V_per_m2": -28.9, "asymmetry": 1.0}}}, "ground_state": {"method": "r²SCAN+rVV10", "program": "dft", "energy_above_hull_meV_per_atom": 39, "magnetic_order": "none"}, "notes_on_the_results": {"notes": ["By Löwdin's projections, Ag's d orbitals hold 9.90 electrons, and dxy + dx²−y² − (dxz + dyz)/2 − dz² is −0.02, with z along the axis of Vzz. These counts move charge from anions to cations, so they compare only between sites with like neighbours, and to about 0.03 electron. A positive imbalance makes Vzz more positive, but uneven p orbitals, which aren't counted, often outweigh it.", "Where the asymmetry is near 1, Vzz's sign and axis say little."]}, "run_times": {"this_property": ["r²SCAN+rVV10 single point with electric field gradients (8 atoms, 144 k-points): 34 s on 4 vCPUs (Intel Xeon).", "r²SCAN+rVV10 single point (8 atoms, 144 k-points): 47 s on 4 vCPUs (Intel Xeon).", "Together these used 5.4 vCPU-minutes."]}}